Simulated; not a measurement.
{"material": "amorphous P₂Ti₂O₉ on GaN", "family": "amorphous insulators on GaN and silicon carbide", "design": {"channel": "GaN", "host": "Ti", "guest": "P", "share": 0.5, "nitrogen": 0}, "what": "one periodic stack of amorphous P₂Ti₂O₉ and GaN(0001), with two interfaces", "formula": "Ga120Ti18H18N120O90P18", "method": "Quenched from the melt with the learned potential PET-MAD, and partly relaxed in r²SCAN with the channel's inner planes held. The barriers use this stack's line-up, HSE06 edges for the channel, and dielectric-dependent PBE0 edges for the vibrating glass. The channel is two mirrored halves, whose backs are capped with hydrogen and face each other across a gap.", "check_against_measurements": {"summary": "Barriers for holes were compared with 18 photoemission values from three groups, mostly of simple oxides on GaN. A change of insulator within one group's values was 0.63 eV off, against 1.03 eV for predicting no change, but among the metal oxides alone it was hardly better than predicting no change. Barriers for electrons failed the same check (1.6 eV off, no better than no change), and oxynitrides, the interface's own dipole and the other properties are unchecked.", "properties": {"barrier for holes": {"bar": "missed, with an error in a change of 0.63 eV, where 0.5 was allowed and predicting no change gives 1.03", "least_change_taken_as_resolved": "0.65 eV"}}, "failed": {"barrier for electrons": "an error in a change of 1.63 eV, against a bar of 0.50 and 1.60 for predicting no change"}}, "known_limit": "Against 12 measured cases on GaN and SiC, ten of this method's conduction edges were within about 0.8 eV, as often high as low. MgO's was about 3 eV too low, and that of an oxide of Al and Ti 1.5 eV too high. So a change in the barrier for electrons between insulators was no better than predicting none.", "caveats": ["By our own rule, a cell is partly crystallised if its cations' strongest Bragg peak is over half a perfect crystal's. Glassy ones have 0.15 to 0.4 of it, and some lie between.", "The hybrid's gaps of these glasses can miss those of real films by about 2 eV either way. Silica's is 9.9 eV against a measured 8.9 (Afanas'ev and Stesmans, 2000), and MgO's barriers on GaN are 2.3 eV for holes and 0.1 for electrons, against a measured 1.2 and 2.8 (Supardan and colleagues, 2019)."], "against_photoemission": "This very pair wasn't compared. In the check's TiO₂ on GaN, the insulator's conduction edge over the channel's valence edge is 0.53 eV above one group's measured value, and the barrier for holes is 0.34 eV above one group's measured value. This design may miss by another amount.", "quench_ps": 13.8, "partly_crystallised": false, "strongest_bragg_peak_of_the_cations": 0.253, "barriers_ev": {"electrons": 1.484, "holes": 1.393}, "r2scan_gap_at_one_k_point_ev": 2.206, "largest_force_left_ev_angstrom": 0.132, "structure_from_learned_potential": {"lattice_angstrom": [[9.567, 5.524, 0.0], [-9.567, 5.524, 0.0], [0.0, 0.0, 49.48]], "sites_fractional": [["Ga", 0.9995, 0.4996, 0.5686], ["Ga", 0.1614, 0.8264, 0.5647], ["Ga", 0.9947, 0.9947, 0.566], ["Ga", 0.162, 0.3286, 0.5673], ["Ga", 0.3268, 0.6624, 0.5683], ["Ga", 0.3269, 0.1602, 0.5645], ["Ga", 0.4913, 0.4905, 0.5694], ["Ga", 0.6632, 0.8276, 0.5658], ["Ga", 0.4964, 0.9972, 0.5648], ["Ga", 0.6631, 0.3285, 0.5658], ["Ga", 0.8289, 0.6633, 0.5658], ["Ga", 0.826, 0.1608, 0.5663], ["N", 0.1632, 0.6615, 0.553], ["N", 0.3295, 0.9948, 0.5529], ["N", 0.1597, 0.1616, 0.5532], ["N", 0.3292, 0.4969, 0.555], ["N", 0.496, 0.8288, 0.5549], ["N", 0.4965, 0.3286, 0.5541], ["N", 0.6568, 0.656, 0.554], ["N", 0.8287, 0.9972, 0.5534], ["N", 0.663, 0.1632, 0.5523], ["N", 0.831, 0.4966, 0.5549], ["N", 0.9965, 0.8294, 0.553], ["N", 0.9948, 0.3296, 0.5555], ["Ga", 0.1665, 0.6655, 0.5143], ["Ga", 0.3329, 0.9994, 0.5138], ["Ga", 0.1652, 0.1661, 0.5142], ["Ga", 0.3334, 0.5, 0.5153], ["Ga", 0.4992, 0.8321, 0.5148], ["Ga", 0.5, 0.3338, 0.5146], ["Ga", 0.6647, 0.6644, 0.5147], ["Ga", 0.8329, 1.0, 0.5143], ["Ga", 0.6666, 0.1665, 0.5137], ["Ga", 0.8339, 0.4999, 0.5149], ["Ga", 0.9997, 0.8331, 0.514], ["Ga", 0.9996, 0.3333, 0.5153], ["N", 0.0, 0.5, 0.5016], ["N", 0.1667, 0.8333, 0.5016], ["N", 0.0, 0.0, 0.5016], ["N", 0.1667, 0.3333, 0.5016], ["N", 0.3333, 0.6667, 0.5016], ["N", 0.3333, 0.1667, 0.5016], ["N", 0.5, 0.5, 0.5016], ["N", 0.6667, 0.8333, 0.5016], ["N", 0.5, 0.0, 0.5016], ["N", 0.6667, 0.3333, 0.5016], ["N", 0.8333, 0.6667, 0.5016], ["N", 0.8333, 0.1667, 0.5016], ["Ga", 0.0, 0.5, 0.4621], ["Ga", 0.1667, 0.8333, 0.4621], ["Ga", 0.0, 0.0, 0.4621], ["Ga", 0.1667, 0.3333, 0.4621], ["Ga", 0.3333, 0.6667, 0.4621], ["Ga", 0.3333, 0.1667, 0.4621], ["Ga", 0.5, 0.5, 0.4621], ["Ga", 0.6667, 0.8333, 0.4621], ["Ga", 0.5, 0.0, 0.4621], ["Ga", 0.6667, 0.3333, 0.4621], ["Ga", 0.8333, 0.6667, 0.4621], ["Ga", 0.8333, 0.1667, 0.4621], ["N", 0.1667, 0.6667, 0.4491], ["N", 0.3333, 1.0, 0.4491], ["N", 0.1667, 0.1667, 0.4491], ["N", 0.3333, 0.5, 0.4491], ["N", 0.5, 0.8333, 0.4491], ["N", 0.5, 0.3333, 0.4491], ["N", 0.6667, 0.6667, 0.4491], ["N", 0.8333, 1.0, 0.4491], ["N", 0.6667, 0.1667, 0.4491], ["N", 0.8333, 0.5, 0.4491], ["N", 0.0, 0.8333, 0.4491], ["N", 1.0, 0.3333, 0.4491], ["Ga", 0.1667, 0.6667, 0.4096], ["Ga", 0.3333, 1.0, 0.4096], ["Ga", 0.1667, 0.1667, 0.4096], ["Ga", 0.3333, 0.5, 0.4096], ["Ga", 0.5, 0.8333, 0.4096], ["Ga", 0.5, 0.3333, 0.4096], ["Ga", 0.6667, 0.6667, 0.4096], ["Ga", 0.8333, 1.0, 0.4096], ["Ga", 0.6667, 0.1667, 0.4096], ["Ga", 0.8333, 0.5, 0.4096], ["Ga", 0.0, 0.8333, 0.4096], ["Ga", 1.0, 0.3333, 0.4096], ["N", 0.0, 0.5, 0.3966], ["N", 0.1667, 0.8333, 0.3966], ["N", 0.0, 0.0, 0.3966], ["N", 0.1667, 0.3333, 0.3966], ["N", 0.3333, 0.6667, 0.3966], ["N", 0.3333, 0.1667, 0.3966], ["N", 0.5, 0.5, 0.3966], ["N", 0.6667, 0.8333, 0.3966], ["N", 0.5, 0.0, 0.3966], ["N", 0.6667, 0.3333, 0.3966], ["N", 0.8333, 0.6667, 0.3966], ["N", 0.8333, 0.1667, 0.3966], ["Ga", 0.0, 0.5, 0.3571], ["Ga", 0.1667, 0.8333, 0.3571], ["Ga", 0.0, 0.0, 0.3571], ["Ga", 0.1667, 0.3333, 0.3571], ["Ga", 0.3333, 0.6667, 0.3571], ["Ga", 0.3333, 0.1667, 0.3571], ["Ga", 0.5, 0.5, 0.3571], ["Ga", 0.6667, 0.8333, 0.3571], ["Ga", 0.5, 0.0, 0.3571], ["Ga", 0.6667, 0.3333, 0.3571], ["Ga", 0.8333, 0.6667, 0.3571], ["Ga", 0.8333, 0.1667, 0.3571], ["N", 0.1667, 0.6667, 0.3442], ["N", 0.3333, 1.0, 0.3442], ["N", 0.1667, 0.1667, 0.3442], ["N", 0.3333, 0.5, 0.3442], ["N", 0.5, 0.8333, 0.3442], ["N", 0.5, 0.3333, 0.3442], ["N", 0.6667, 0.6667, 0.3442], ["N", 0.8333, 1.0, 0.3442], ["N", 0.6667, 0.1667, 0.3442], ["N", 0.8333, 0.5, 0.3442], ["N", 0.0, 0.8333, 0.3442], ["N", 1.0, 0.3333, 0.3442], ["H", 0.3333, 1.0, 0.3235], ["H", 0.1667, 0.1667, 0.3235], ["H", 0.3333, 0.5, 0.3235], ["H", 0.5, 0.8333, 0.3235], ["H", 0.6667, 0.6667, 0.3235], ["H", 0.6667, 0.1667, 0.3235], ["H", 0.8333, 0.5, 0.3235], ["H", 0.0, 0.8333, 0.3235], ["H", 1.0, 0.3333, 0.3235], ["Ga", 0.9974, 0.4891, 0.9982], ["Ga", 0.1642, 0.8339, 0.0009], ["Ga", 1.0, 0.0031, 0.0011], ["Ga", 0.1697, 0.3336, 0.0035], ["Ga", 0.3305, 0.6676, 1.0], ["Ga", 0.3328, 0.1656, 0.001], ["Ga", 0.4987, 0.4977, 0.0004], ["Ga", 0.6635, 0.8306, 0.9999], ["Ga", 0.5018, 0.0059, 0.9975], ["Ga", 0.6633, 0.3308, 0.9987], ["Ga", 0.8389, 0.6681, 0.9996], ["Ga", 0.8316, 0.164, 0.0028], ["N", 0.1587, 0.6618, 0.0121], ["N", 0.3328, 0.9986, 0.0125], ["N", 0.1667, 0.1648, 0.0146], ["N", 0.3365, 0.506, 0.0139], ["N", 0.498, 0.8362, 0.0118], ["N", 0.5002, 0.3326, 0.0135], ["N", 0.6685, 0.6643, 0.0116], ["N", 0.8289, 0.9953, 0.0135], ["N", 0.666, 0.1675, 0.0135], ["N", 0.8344, 0.4975, 0.0112], ["N", 0.999, 0.8358, 0.0136], ["N", 0.001, 0.3308, 0.014], ["Ga", 0.1651, 0.6654, 0.052], ["Ga", 0.334, 0.0, 0.0521], ["Ga", 0.1669, 0.1659, 0.0533], ["Ga", 0.3346, 0.5017, 0.0529], ["Ga", 0.4997, 0.8345, 0.0517], ["Ga", 0.5005, 0.3332, 0.0525], ["Ga", 0.6671, 0.6663, 0.0519], ["Ga", 0.8327, 0.999, 0.0528], ["Ga", 0.6655, 0.1667, 0.0524], ["Ga", 0.8335, 0.4991, 0.0515], ["Ga", 0.9999, 0.8337, 0.0527], ["Ga", 0.0001, 0.3337, 0.0531], ["N", 0.0, 0.5, 0.0654], ["N", 0.1667, 0.8333, 0.0654], ["N", 0.0, 0.0, 0.0654], ["N", 0.1667, 0.3333, 0.0654], ["N", 0.3333, 0.6667, 0.0654], ["N", 0.3333, 0.1667, 0.0654], ["N", 0.5, 0.5, 0.0654], ["N", 0.6667, 0.8333, 0.0654], ["N", 0.5, 0.0, 0.0654], ["N", 0.6667, 0.3333, 0.0654], ["N", 0.8333, 0.6667, 0.0654], ["N", 0.8333, 0.1667, 0.0654], ["Ga", 0.0, 0.5, 0.105], ["Ga", 0.1667, 0.8333, 0.105], ["Ga", 0.0, 0.0, 0.105], ["Ga", 0.1667, 0.3333, 0.105], ["Ga", 0.3333, 0.6667, 0.105], ["Ga", 0.3333, 0.1667, 0.105], ["Ga", 0.5, 0.5, 0.105], ["Ga", 0.6667, 0.8333, 0.105], ["Ga", 0.5, 0.0, 0.105], ["Ga", 0.6667, 0.3333, 0.105], ["Ga", 0.8333, 0.6667, 0.105], ["Ga", 0.8333, 0.1667, 0.105], ["N", 0.1667, 0.6667, 0.1179], ["N", 0.3333, 1.0, 0.1179], ["N", 0.1667, 0.1667, 0.1179], ["N", 0.3333, 0.5, 0.1179], ["N", 0.5, 0.8333, 0.1179], ["N", 0.5, 0.3333, 0.1179], ["N", 0.6667, 0.6667, 0.1179], ["N", 0.8333, 1.0, 0.1179], ["N", 0.6667, 0.1667, 0.1179], ["N", 0.8333, 0.5, 0.1179], ["N", 0.0, 0.8333, 0.1179], ["N", 1.0, 0.3333, 0.1179], ["Ga", 0.1667, 0.6667, 0.1575], ["Ga", 0.3333, 1.0, 0.1575], ["Ga", 0.1667, 0.1667, 0.1575], ["Ga", 0.3333, 0.5, 0.1575], ["Ga", 0.5, 0.8333, 0.1575], ["Ga", 0.5, 0.3333, 0.1575], ["Ga", 0.6667, 0.6667, 0.1575], ["Ga", 0.8333, 1.0, 0.1575], ["Ga", 0.6667, 0.1667, 0.1575], ["Ga", 0.8333, 0.5, 0.1575], ["Ga", 0.0, 0.8333, 0.1575], ["Ga", 1.0, 0.3333, 0.1575], ["N", 0.0, 0.5, 0.1704], ["N", 0.1667, 0.8333, 0.1704], ["N", 0.0, 0.0, 0.1704], ["N", 0.1667, 0.3333, 0.1704], ["N", 0.3333, 0.6667, 0.1704], ["N", 0.3333, 0.1667, 0.1704], ["N", 0.5, 0.5, 0.1704], ["N", 0.6667, 0.8333, 0.1704], ["N", 0.5, 0.0, 0.1704], ["N", 0.6667, 0.3333, 0.1704], ["N", 0.8333, 0.6667, 0.1704], ["N", 0.8333, 0.1667, 0.1704], ["Ga", 0.0, 0.5, 0.21], ["Ga", 0.1667, 0.8333, 0.21], ["Ga", 0.0, 0.0, 0.21], ["Ga", 0.1667, 0.3333, 0.21], ["Ga", 0.3333, 0.6667, 0.21], ["Ga", 0.3333, 0.1667, 0.21], ["Ga", 0.5, 0.5, 0.21], ["Ga", 0.6667, 0.8333, 0.21], ["Ga", 0.5, 0.0, 0.21], ["Ga", 0.6667, 0.3333, 0.21], ["Ga", 0.8333, 0.6667, 0.21], ["Ga", 0.8333, 0.1667, 0.21], ["N", 0.1667, 0.6667, 0.2229], ["N", 0.3333, 1.0, 0.2229], ["N", 0.1667, 0.1667, 0.2229], ["N", 0.3333, 0.5, 0.2229], ["N", 0.5, 0.8333, 0.2229], ["N", 0.5, 0.3333, 0.2229], ["N", 0.6667, 0.6667, 0.2229], ["N", 0.8333, 1.0, 0.2229], ["N", 0.6667, 0.1667, 0.2229], ["N", 0.8333, 0.5, 0.2229], ["N", 0.0, 0.8333, 0.2229], ["N", 1.0, 0.3333, 0.2229], ["H", 0.3333, 1.0, 0.2435], ["H", 0.1667, 0.1667, 0.2435], ["H", 0.3333, 0.5, 0.2435], ["H", 0.5, 0.8333, 0.2435], ["H", 0.6667, 0.6667, 0.2435], ["H", 0.6667, 0.1667, 0.2435], ["H", 0.8333, 0.5, 0.2435], ["H", 0.0, 0.8333, 0.2435], ["H", 1.0, 0.3333, 0.2435], ["Ti", 0.1669, 0.6625, 0.6248], ["O", 0.206, 0.4844, 0.8296], ["P", 0.6614, 0.7799, 0.9342], ["O", 0.5928, 0.0214, 0.9156], ["P", 0.9893, 0.6441, 0.682], ["O", 0.4824, 0.0435, 0.7829], ["O", 0.2245, 0.0425, 0.69], ["P", 0.1359, 0.0645, 0.6681], ["O", 0.5108, 0.0517, 0.9619], ["O", 0.4613, 0.2133, 0.8527], ["O", 0.1763, 0.8276, 0.602], ["O", 0.6311, 0.4096, 0.7975], ["O", 0.6539, 0.3255, 0.9619], ["Ti", 0.6111, 0.1907, 0.9375], ["O", 0.7863, 0.9244, 0.9235], ["Ti", 0.2404, 0.3522, 0.8432], ["Ti", 0.301, 0.6221, 0.8061], ["O", 0.0847, 0.1613, 0.8434], ["P", 0.5863, 0.2463, 0.8718], ["O", 0.9948, 0.0276, 0.9646], ["O", 0.7298, 0.5191, 0.7512], ["O", 0.6064, 0.0003, 0.8196], ["O", 0.4631, 0.4613, 0.9636], ["O", 0.6882, 0.818, 0.6024], ["O", 0.5546, 0.2364, 0.9021], ["O", 0.652, 0.1553, 0.6444], ["O", 0.8196, 0.8179, 0.6431], ["O", 0.8332, 0.17, 0.9657], ["O", 0.1524, 0.8498, 0.9635], ["O", 0.2917, 0.1341, 0.6014], ["O", 0.8882, 0.693, 0.9631], ["O", 0.4243, 0.1496, 0.644], ["P", 0.651, 0.3861, 0.7675], ["O", 0.4997, 0.8696, 0.8752], ["Ti", 0.5359, 0.1357, 0.7504], ["O", 0.5097, 0.035, 0.6026], ["O", 0.72, 0.7656, 0.7988], ["O", 0.8671, 0.6374, 0.6968], ["P", 0.5368, 0.1651, 0.6643], ["O", 0.3034, 0.3198, 0.9247], ["P", 0.8222, 0.8208, 0.6127], ["O", 0.7736, 0.1399, 0.6033], ["O", 0.1787, 0.6204, 0.7368], ["P", 0.6308, 0.7125, 0.8246], ["O", 0.9129, 0.2412, 0.7204], ["O", 0.1209, 0.5788, 0.787], ["O", 0.7289, 0.7628, 0.6973], ["O", 0.3267, 0.1959, 0.9641], ["O", 0.0758, 0.3774, 0.7555], ["O", 0.3636, 0.7843, 0.7002], ["Ti", 0.7121, 0.8273, 0.7631], ["Ti", 0.2101, 0.6626, 0.9337], ["O", 0.6776, 0.6604, 0.9279], ["Ti", 0.4211, 0.8061, 0.6649], ["O", 0.5042, 0.2867, 0.7541], ["O", 0.7631, 0.0349, 0.6927], ["O", 0.6673, 0.2975, 0.6031], ["P", 0.5044, 0.9294, 0.7959], ["P", 0.9167, 0.2887, 0.9454], ["O", 0.0108, 0.8753, 0.9259], ["O", 0.2059, 0.5265, 0.9132], ["O", 0.5671, 0.8744, 0.7755], ["O", 0.3675, 0.0095, 0.7326], ["P", 0.0736, 0.2966, 0.7281], ["P", 0.0189, 0.7725, 0.9457], ["O", 0.3618, 0.8171, 0.8067], ["O", 0.4741, 0.0206, 0.6796], ["O", 0.8431, 0.0702, 0.8641], ["P", 0.1704, 0.5387, 0.7617], ["O", 0.4486, 0.4307, 0.6052], ["Ti", 0.7644, 0.6723, 0.7269], ["O", 0.1616, 0.4147, 0.7076], ["P", 0.7774, 0.0908, 0.7211], ["P", 0.3269, 0.3298, 0.9552], ["O", 0.3063, 0.6689, 0.6049], ["Ti", 0.2987, 0.2875, 0.621], ["Ti", 0.772, 0.8886, 0.6737], ["O", 0.6403, 0.5911, 0.8372], ["O", 0.8267, 0.6912, 0.6024], ["O", 0.0472, 0.3072, 0.8751], ["O", 0.5291, 0.7667, 0.9175], ["O", 0.0087, 0.666, 0.6519], ["O", 0.7911, 0.004, 0.7431], ["O", 0.1663, 0.299, 0.6038], ["O", 0.012, 0.2457, 0.9296], ["O", 0.4769, 0.6584, 0.8168], ["O", 0.0442, 0.6697, 0.9288], ["Ti", 0.1876, 0.3652, 0.9038], ["O", 0.8655, 0.811, 0.7482], ["O", 0.1105, 0.1889, 0.7317], ["Ti", 0.5602, 0.3956, 0.8325], ["O", 0.3175, 0.8602, 0.643], ["O", 0.9887, 0.0177, 0.6769], ["O", 0.8092, 0.2854, 0.9258], ["O", 0.0022, 0.5122, 0.6891], ["O", 0.5904, 0.8361, 0.6587], ["O", 0.3377, 0.8198, 0.9137], ["Ti", 0.9715, 0.0239, 0.9299], ["Ti", 0.2777, 0.9815, 0.6246], ["O", 0.2156, 0.2151, 0.6568], ["O", 0.0464, 0.0986, 0.893], ["O", 0.2551, 0.6213, 0.6608], ["O", 0.6014, 0.2884, 0.6815], ["O", 0.3122, 0.4059, 0.8761], ["O", 0.1294, 0.7572, 0.6967], ["O", 0.9519, 0.9561, 0.6023], ["O", 0.7147, 0.2908, 0.7653], ["O", 0.0284, 0.5322, 0.6049], ["O", 0.6346, 0.8093, 0.9632], ["P", 0.9992, 0.1522, 0.8688], ["O", 0.6863, 0.3958, 0.8607], ["Ti", 0.3022, 0.9337, 0.7017], ["Ti", 0.6552, 0.9906, 0.8547], ["Ti", 0.1895, 0.5928, 0.6978], ["O", 0.6107, 0.682, 0.7433], ["O", 0.0009, 0.4325, 0.9604], ["O", 0.6522, 0.1106, 0.7264], ["O", 0.1335, 0.9687, 0.6443], ["P", 0.6524, 0.159, 0.6128], ["O", 0.2962, 0.6704, 0.9636], ["P", 0.4917, 0.8777, 0.9064], ["O", 0.6454, 0.1488, 0.8646], ["O", 0.2025, 0.3377, 0.9672], ["O", 0.3841, 0.3623, 0.8246], ["O", 0.3148, 0.561, 0.771], ["O", 0.6766, 0.8305, 0.8449]]}, "structure_after_r2scan": {"lattice_angstrom": [[9.567, 5.524, 0.0], [-9.567, 5.524, 0.0], [0.0, 0.0, 49.48]], "sites_fractional": [["Ga", 0.002, 0.5032, 0.5689], ["Ga", 0.1636, 0.8297, 0.5652], ["Ga", 0.9963, 0.9972, 0.5662], ["Ga", 0.1639, 0.331, 0.5674], ["Ga", 0.3292, 0.6656, 0.5686], ["Ga", 0.329, 0.1636, 0.5645], ["Ga", 0.4934, 0.4938, 0.5694], ["Ga", 0.6652, 0.8304, 0.5664], ["Ga", 0.4988, 0.0006, 0.565], ["Ga", 0.6653, 0.3321, 0.5657], ["Ga", 0.8307, 0.6663, 0.5665], ["Ga", 0.828, 0.1634, 0.5662], ["N", 0.1656, 0.6649, 0.5532], ["N", 0.3316, 0.9978, 0.5531], ["N", 0.1613, 0.1638, 0.5533], ["N", 0.3307, 0.4996, 0.5551], ["N", 0.4986, 0.8322, 0.5551], ["N", 0.4983, 0.3315, 0.5541], ["N", 0.6591, 0.6593, 0.5542], ["N", 0.8304, 0.9996, 0.5535], ["N", 0.6648, 0.1662, 0.5523], ["N", 0.8334, 0.5002, 0.5551], ["N", 0.9983, 0.8318, 0.5532], ["N", 0.9966, 0.3326, 0.5556], ["Ga", 0.1667, 0.666, 0.5145], ["Ga", 0.3331, 0.9996, 0.5139], ["Ga", 0.1653, 0.1663, 0.5142], ["Ga", 0.3335, 0.5004, 0.5154], ["Ga", 0.4995, 0.8325, 0.515], ["Ga", 0.5003, 0.3341, 0.5146], ["Ga", 0.665, 0.6648, 0.5149], ["Ga", 0.833, 0.0001, 0.5144], ["Ga", 0.6667, 0.1668, 0.5137], ["Ga", 0.8343, 0.5006, 0.5151], ["Ga", 0.9999, 0.8332, 0.5142], ["Ga", 0.9999, 0.3338, 0.5153], ["N", 0.0, 0.5, 0.5016], ["N", 0.1667, 0.8333, 0.5016], ["N", 0.0, 0.0, 0.5016], ["N", 0.1667, 0.3333, 0.5016], ["N", 0.3333, 0.6667, 0.5016], ["N", 0.3333, 0.1667, 0.5016], ["N", 0.5, 0.5, 0.5016], ["N", 0.6667, 0.8333, 0.5016], ["N", 0.5, 0.0, 0.5016], ["N", 0.6667, 0.3333, 0.5016], ["N", 0.8333, 0.6667, 0.5016], ["N", 0.8333, 0.1667, 0.5016], ["Ga", 0.0, 0.5, 0.4621], ["Ga", 0.1667, 0.8333, 0.4621], ["Ga", 0.0, 0.0, 0.4621], ["Ga", 0.1667, 0.3333, 0.4621], ["Ga", 0.3333, 0.6667, 0.4621], ["Ga", 0.3333, 0.1667, 0.4621], ["Ga", 0.5, 0.5, 0.4621], ["Ga", 0.6667, 0.8333, 0.4621], ["Ga", 0.5, 0.0, 0.4621], ["Ga", 0.6667, 0.3333, 0.4621], ["Ga", 0.8333, 0.6667, 0.4621], ["Ga", 0.8333, 0.1667, 0.4621], ["N", 0.1667, 0.6667, 0.4491], ["N", 0.3333, 1.0, 0.4491], ["N", 0.1667, 0.1667, 0.4491], ["N", 0.3333, 0.5, 0.4491], ["N", 0.5, 0.8333, 0.4491], ["N", 0.5, 0.3333, 0.4491], ["N", 0.6667, 0.6667, 0.4491], ["N", 0.8333, 1.0, 0.4491], ["N", 0.6667, 0.1667, 0.4491], ["N", 0.8333, 0.5, 0.4491], ["N", 0.0, 0.8333, 0.4491], ["N", 1.0, 0.3333, 0.4491], ["Ga", 0.1667, 0.6667, 0.4096], ["Ga", 0.3333, 1.0, 0.4096], ["Ga", 0.1667, 0.1667, 0.4096], ["Ga", 0.3333, 0.5, 0.4096], ["Ga", 0.5, 0.8333, 0.4096], ["Ga", 0.5, 0.3333, 0.4096], ["Ga", 0.6667, 0.6667, 0.4096], ["Ga", 0.8333, 1.0, 0.4096], ["Ga", 0.6667, 0.1667, 0.4096], ["Ga", 0.8333, 0.5, 0.4096], ["Ga", 0.0, 0.8333, 0.4096], ["Ga", 1.0, 0.3333, 0.4096], ["N", 0.0, 0.5, 0.3966], ["N", 0.1667, 0.8333, 0.3966], ["N", 0.0, 0.0, 0.3966], ["N", 0.1667, 0.3333, 0.3966], ["N", 0.3333, 0.6667, 0.3966], ["N", 0.3333, 0.1667, 0.3966], ["N", 0.5, 0.5, 0.3966], ["N", 0.6667, 0.8333, 0.3966], ["N", 0.5, 0.0, 0.3966], ["N", 0.6667, 0.3333, 0.3966], ["N", 0.8333, 0.6667, 0.3966], ["N", 0.8333, 0.1667, 0.3966], ["Ga", 0.0, 0.5, 0.3571], ["Ga", 0.1667, 0.8333, 0.3571], ["Ga", 0.0, 0.0, 0.3571], ["Ga", 0.1667, 0.3333, 0.3571], ["Ga", 0.3333, 0.6667, 0.3571], ["Ga", 0.3333, 0.1667, 0.3571], ["Ga", 0.5, 0.5, 0.3571], ["Ga", 0.6667, 0.8333, 0.3571], ["Ga", 0.5, 0.0, 0.3571], ["Ga", 0.6667, 0.3333, 0.3571], ["Ga", 0.8333, 0.6667, 0.3571], ["Ga", 0.8333, 0.1667, 0.3571], ["N", 0.1667, 0.6667, 0.3442], ["N", 0.3333, 1.0, 0.3442], ["N", 0.1667, 0.1667, 0.3442], ["N", 0.3333, 0.5, 0.3442], ["N", 0.5, 0.8333, 0.3442], ["N", 0.5, 0.3333, 0.3442], ["N", 0.6667, 0.6667, 0.3442], ["N", 0.8333, 1.0, 0.3442], ["N", 0.6667, 0.1667, 0.3442], ["N", 0.8333, 0.5, 0.3442], ["N", 0.0, 0.8333, 0.3442], ["N", 1.0, 0.3333, 0.3442], ["H", 0.3333, 1.0, 0.3235], ["H", 0.1667, 0.1667, 0.3235], ["H", 0.3333, 0.5, 0.3235], ["H", 0.5, 0.8333, 0.3235], ["H", 0.6667, 0.6667, 0.3235], ["H", 0.6667, 0.1667, 0.3235], ["H", 0.8333, 0.5, 0.3235], ["H", 0.0, 0.8333, 0.3235], ["H", 1.0, 0.3333, 0.3235], ["Ga", 0.001, 0.4923, 0.9984], ["Ga", 0.1682, 0.8372, 0.0013], ["Ga", 0.003, 0.006, 0.0012], ["Ga", 0.1729, 0.3361, 0.0035], ["Ga", 0.3338, 0.6704, 1.0], ["Ga", 0.3359, 0.168, 0.0011], ["Ga", 0.502, 0.5002, 0.0006], ["Ga", 0.6671, 0.8336, 0.9998], ["Ga", 0.5049, 0.009, 0.9976], ["Ga", 0.667, 0.334, 0.9993], ["Ga", 0.8435, 0.6706, 0.9993], ["Ga", 0.8339, 0.167, 0.002], ["N", 0.1624, 0.6647, 0.0122], ["N", 0.3364, 0.0018, 0.0128], ["N", 0.1698, 0.1673, 0.0147], ["N", 0.3397, 0.5087, 0.014], ["N", 0.5017, 0.8387, 0.0118], ["N", 0.5031, 0.335, 0.0137], ["N", 0.6724, 0.6672, 0.0113], ["N", 0.832, 0.9991, 0.0132], ["N", 0.6695, 0.1701, 0.0136], ["N", 0.8383, 0.5009, 0.0116], ["N", 0.0022, 0.8387, 0.0137], ["N", 0.0034, 0.3322, 0.0139], ["Ga", 0.1655, 0.6657, 0.052], ["Ga", 0.3345, 0.0006, 0.0522], ["Ga", 0.1671, 0.1661, 0.0533], ["Ga", 0.3349, 0.5021, 0.0529], ["Ga", 0.5002, 0.8349, 0.0516], ["Ga", 0.5008, 0.3335, 0.0526], ["Ga", 0.6678, 0.6667, 0.0518], ["Ga", 0.833, 0.9998, 0.0526], ["Ga", 0.6661, 0.1669, 0.0524], ["Ga", 0.834, 0.4997, 0.0516], ["Ga", 0.0001, 0.8341, 0.0527], ["Ga", 0.0001, 0.3335, 0.053], ["N", 0.0, 0.5, 0.0654], ["N", 0.1667, 0.8333, 0.0654], ["N", 0.0, 0.0, 0.0654], ["N", 0.1667, 0.3333, 0.0654], ["N", 0.3333, 0.6667, 0.0654], ["N", 0.3333, 0.1667, 0.0654], ["N", 0.5, 0.5, 0.0654], ["N", 0.6667, 0.8333, 0.0654], ["N", 0.5, 0.0, 0.0654], ["N", 0.6667, 0.3333, 0.0654], ["N", 0.8333, 0.6667, 0.0654], ["N", 0.8333, 0.1667, 0.0654], ["Ga", 0.0, 0.5, 0.105], ["Ga", 0.1667, 0.8333, 0.105], ["Ga", 0.0, 0.0, 0.105], ["Ga", 0.1667, 0.3333, 0.105], ["Ga", 0.3333, 0.6667, 0.105], ["Ga", 0.3333, 0.1667, 0.105], ["Ga", 0.5, 0.5, 0.105], ["Ga", 0.6667, 0.8333, 0.105], ["Ga", 0.5, 0.0, 0.105], ["Ga", 0.6667, 0.3333, 0.105], ["Ga", 0.8333, 0.6667, 0.105], ["Ga", 0.8333, 0.1667, 0.105], ["N", 0.1667, 0.6667, 0.1179], ["N", 0.3333, 1.0, 0.1179], ["N", 0.1667, 0.1667, 0.1179], ["N", 0.3333, 0.5, 0.1179], ["N", 0.5, 0.8333, 0.1179], ["N", 0.5, 0.3333, 0.1179], ["N", 0.6667, 0.6667, 0.1179], ["N", 0.8333, 1.0, 0.1179], ["N", 0.6667, 0.1667, 0.1179], ["N", 0.8333, 0.5, 0.1179], ["N", 0.0, 0.8333, 0.1179], ["N", 1.0, 0.3333, 0.1179], ["Ga", 0.1667, 0.6667, 0.1575], ["Ga", 0.3333, 1.0, 0.1575], ["Ga", 0.1667, 0.1667, 0.1575], ["Ga", 0.3333, 0.5, 0.1575], ["Ga", 0.5, 0.8333, 0.1575], ["Ga", 0.5, 0.3333, 0.1575], ["Ga", 0.6667, 0.6667, 0.1575], ["Ga", 0.8333, 1.0, 0.1575], ["Ga", 0.6667, 0.1667, 0.1575], ["Ga", 0.8333, 0.5, 0.1575], ["Ga", 0.0, 0.8333, 0.1575], ["Ga", 1.0, 0.3333, 0.1575], ["N", 0.0, 0.5, 0.1704], ["N", 0.1667, 0.8333, 0.1704], ["N", 0.0, 0.0, 0.1704], ["N", 0.1667, 0.3333, 0.1704], ["N", 0.3333, 0.6667, 0.1704], ["N", 0.3333, 0.1667, 0.1704], ["N", 0.5, 0.5, 0.1704], ["N", 0.6667, 0.8333, 0.1704], ["N", 0.5, 0.0, 0.1704], ["N", 0.6667, 0.3333, 0.1704], ["N", 0.8333, 0.6667, 0.1704], ["N", 0.8333, 0.1667, 0.1704], ["Ga", 0.0, 0.5, 0.21], ["Ga", 0.1667, 0.8333, 0.21], ["Ga", 0.0, 0.0, 0.21], ["Ga", 0.1667, 0.3333, 0.21], ["Ga", 0.3333, 0.6667, 0.21], ["Ga", 0.3333, 0.1667, 0.21], ["Ga", 0.5, 0.5, 0.21], ["Ga", 0.6667, 0.8333, 0.21], ["Ga", 0.5, 0.0, 0.21], ["Ga", 0.6667, 0.3333, 0.21], ["Ga", 0.8333, 0.6667, 0.21], ["Ga", 0.8333, 0.1667, 0.21], ["N", 0.1667, 0.6667, 0.2229], ["N", 0.3333, 1.0, 0.2229], ["N", 0.1667, 0.1667, 0.2229], ["N", 0.3333, 0.5, 0.2229], ["N", 0.5, 0.8333, 0.2229], ["N", 0.5, 0.3333, 0.2229], ["N", 0.6667, 0.6667, 0.2229], ["N", 0.8333, 1.0, 0.2229], ["N", 0.6667, 0.1667, 0.2229], ["N", 0.8333, 0.5, 0.2229], ["N", 0.0, 0.8333, 0.2229], ["N", 1.0, 0.3333, 0.2229], ["H", 0.3333, 1.0, 0.2435], ["H", 0.1667, 0.1667, 0.2435], ["H", 0.3333, 0.5, 0.2435], ["H", 0.5, 0.8333, 0.2435], ["H", 0.6667, 0.6667, 0.2435], ["H", 0.6667, 0.1667, 0.2435], ["H", 0.8333, 0.5, 0.2435], ["H", 0.0, 0.8333, 0.2435], ["H", 1.0, 0.3333, 0.2435], ["Ti", 0.1754, 0.6743, 0.6245], ["O", 0.2551, 0.4964, 0.8276], ["P", 0.6783, 0.7906, 0.9345], ["O", 0.6211, 0.0313, 0.9185], ["P", 0.0035, 0.6589, 0.6817], ["O", 0.5019, 0.0418, 0.7822], ["O", 0.2387, 0.0579, 0.6904], ["P", 0.1497, 0.0788, 0.6684], ["O", 0.5161, 0.0611, 0.9624], ["O", 0.5161, 0.2289, 0.8525], ["O", 0.1843, 0.8367, 0.6023], ["O", 0.683, 0.4331, 0.7994], ["O", 0.6682, 0.3365, 0.9625], ["Ti", 0.6306, 0.2003, 0.939], ["O", 0.8041, 0.931, 0.9225], ["Ti", 0.284, 0.3634, 0.8427], ["Ti", 0.3479, 0.6354, 0.8042], ["O", 0.1211, 0.179, 0.844], ["P", 0.6313, 0.265, 0.874], ["O", 0.0007, 0.0348, 0.9647], ["O", 0.753, 0.5317, 0.7516], ["O", 0.6418, 0.0498, 0.8214], ["O", 0.4696, 0.4663, 0.9637], ["O", 0.6931, 0.8248, 0.603], ["O", 0.5787, 0.2442, 0.9031], ["O", 0.6602, 0.1645, 0.6443], ["O", 0.8269, 0.8263, 0.6438], ["O", 0.8293, 0.1809, 0.9647], ["O", 0.1651, 0.8614, 0.9642], ["O", 0.3005, 0.1446, 0.6015], ["O", 0.9044, 0.6959, 0.9633], ["O", 0.4353, 0.1622, 0.6444], ["P", 0.6814, 0.4013, 0.7689], ["O", 0.5309, 0.8955, 0.8759], ["Ti", 0.5541, 0.1479, 0.7514], ["O", 0.5136, 0.0434, 0.6029], ["O", 0.7801, 0.7913, 0.8002], ["O", 0.8789, 0.6508, 0.6957], ["P", 0.5483, 0.1776, 0.6645], ["O", 0.3104, 0.3246, 0.9249], ["P", 0.8272, 0.8274, 0.6133], ["O", 0.7778, 0.1464, 0.6032], ["O", 0.192, 0.6393, 0.7372], ["P", 0.6683, 0.7259, 0.8225], ["O", 0.9306, 0.2612, 0.7222], ["O", 0.1632, 0.601, 0.7882], ["O", 0.7451, 0.7812, 0.6991], ["O", 0.3324, 0.2008, 0.9644], ["O", 0.1028, 0.3983, 0.7562], ["O", 0.3762, 0.8008, 0.701], ["Ti", 0.7637, 0.8543, 0.7648], ["Ti", 0.2327, 0.6783, 0.9327], ["O", 0.6924, 0.6682, 0.9304], ["Ti", 0.4337, 0.8209, 0.6655], ["O", 0.5277, 0.3019, 0.759], ["O", 0.7861, 0.0554, 0.6935], ["O", 0.6727, 0.3052, 0.6031], ["P", 0.5497, 0.9538, 0.7984], ["P", 0.9269, 0.3008, 0.9451], ["O", 0.0244, 0.8827, 0.9264], ["O", 0.2183, 0.5334, 0.9134], ["O", 0.6306, 0.9091, 0.7805], ["O", 0.3856, 0.0314, 0.7332], ["P", 0.093, 0.3163, 0.7286], ["P", 0.0344, 0.7803, 0.9459], ["O", 0.4185, 0.829, 0.8106], ["O", 0.4854, 0.0335, 0.6801], ["O", 0.8746, 0.0638, 0.862], ["P", 0.1992, 0.5608, 0.7614], ["O", 0.4544, 0.4397, 0.6054], ["Ti", 0.7871, 0.6864, 0.7275], ["O", 0.1783, 0.4334, 0.7079], ["P", 0.8018, 0.1062, 0.7223], ["P", 0.3335, 0.3349, 0.9553], ["O", 0.3157, 0.6788, 0.6052], ["Ti", 0.3047, 0.2968, 0.6208], ["Ti", 0.7859, 0.9027, 0.6747], ["O", 0.6848, 0.6163, 0.8387], ["O", 0.8304, 0.6971, 0.603], ["O", 0.0538, 0.3119, 0.8751], ["O", 0.5476, 0.7755, 0.917], ["O", 0.0254, 0.6805, 0.6517], ["O", 0.8291, 0.0227, 0.7431], ["O", 0.1699, 0.305, 0.604], ["O", 0.0213, 0.2542, 0.9303], ["O", 0.5231, 0.6511, 0.809], ["O", 0.0649, 0.6811, 0.929], ["Ti", 0.1956, 0.3701, 0.9035], ["O", 0.9029, 0.8251, 0.7472], ["O", 0.1293, 0.2077, 0.7316], ["Ti", 0.6137, 0.4192, 0.8347], ["O", 0.3297, 0.874, 0.6431], ["O", 0.0027, 0.0303, 0.6774], ["O", 0.8278, 0.3078, 0.925], ["O", 0.0152, 0.5271, 0.6893], ["O", 0.6042, 0.8513, 0.6606], ["O", 0.3631, 0.8383, 0.9137], ["Ti", 0.988, 0.033, 0.9297], ["Ti", 0.2898, 0.9932, 0.6246], ["O", 0.2283, 0.2294, 0.6573], ["O", 0.0767, 0.1203, 0.8937], ["O", 0.2697, 0.6373, 0.6615], ["O", 0.6153, 0.2994, 0.682], ["O", 0.3275, 0.4147, 0.8766], ["O", 0.1414, 0.7724, 0.6967], ["O", 0.957, 0.9621, 0.6027], ["O", 0.7401, 0.3031, 0.7647], ["O", 0.0362, 0.5421, 0.605], ["O", 0.6526, 0.8298, 0.9628], ["P", 0.0269, 0.1644, 0.8682], ["O", 0.7293, 0.4194, 0.8651], ["Ti", 0.3162, 0.95, 0.7026], ["Ti", 0.6874, 0.0102, 0.855], ["Ti", 0.2029, 0.6098, 0.6981], ["O", 0.648, 0.7078, 0.7468], ["O", 0.0117, 0.4393, 0.9614], ["O", 0.6691, 0.1104, 0.7295], ["O", 0.1473, 0.9829, 0.6447], ["P", 0.6579, 0.167, 0.6128], ["O", 0.308, 0.68, 0.9635], ["P", 0.5177, 0.8941, 0.907], ["O", 0.7024, 0.1757, 0.8687], ["O", 0.2097, 0.343, 0.9675], ["O", 0.4359, 0.3764, 0.8271], ["O", 0.348, 0.585, 0.7672], ["O", 0.6753, 0.8393, 0.841]]}, "definitions": "The barrier for holes is the channel's valence edge less the insulator's, and that for electrons is the insulator's conduction edge less the channel's. By our own rule, the glass's valence edge passes over one filled level for every 20 anions, which in oxides usually puts it 0.2 to 0.7 eV under the highest, and with nitrogen can put it further. Its conduction edge passes over up to as many empty levels that are spread over fewer than ten atoms.", "run_times": ["r²SCAN and HSE06 on the channel's crystal (4 atoms): 11 s on 16 vCPUs (Intel Xeon).", "melt, quench and vibrations of the glass with PET-MAD, 6 runs (104 atoms): 1,196 to 1,385 s each on 4 vCPUs (Intel Xeon).", "r²SCAN relaxation of the glass in the DFT code, 6 runs (104 atoms): 151 to 1,055 s each on 16 vCPUs (AMD EPYC, Intel Xeon).", "levels of the glass in the DFT code, once with HSE06 and twice with dielectric-dependent PBE0, 6 runs (104 atoms): 420 to 605 s each on 16 vCPUs (AMD EPYC, Intel Xeon).", "melt and quench of the insulator on the channel with PET-MAD, 10 runs (294 atoms): 1,261 to 2,112 s each on 16 vCPUs (AMD EPYC).", "r²SCAN relaxation of the stack in the DFT code, 10 runs (384 atoms): 366 to 934 s each on 16 vCPUs (AMD EPYC, Intel Xeon)."]}